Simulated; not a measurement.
{"formula": "KBO2", "space_group": "R-3c", "property": "relaxed structure and ground state", "method": {"name": "r²SCAN+D4", "program": "dft", "in_general": "The crystal is relaxed with density functional theory in a plane-wave PAW code, using r²SCAN+D4, with spin. That is r²SCAN, a meta-GGA functional, with the D4 correction for dispersion forces. DFT starts from a learned potential's guess (PET-MAD or PET-OMat) where that lies near the starting structure, and from the starting structure too where the guess goes far. A few collinear magnetic orders are tried wherever a moment survives, and the relaxation keeps the starting symmetry unless such an order lowers it. All this is at 0 K, for perfectly ordered crystals, without zero-point energy, spin–orbit coupling or a Hubbard U. D4 adds an attraction between pairs of atoms, whose strength goes by their elements, their numbers of neighbours and their estimated charges, and a term for triples. For many elements the pairs' strength can change abruptly with the number of neighbours, which put steps of up to 40 meV per atom in the energies of their measured crystals as we scaled the cells. Such steps turned up with Be, Na, Mg, K, Ca, Cr, Mn, Fe, Co, Ni, Rb, Sr, Tc, Ru, Pd, In, Sn, Cs, Ba, Eu, Re, Os, Tl and Pb, though seldom with some of them. Smaller ones, of up to about 7 meV per atom, also turned up with some of the other elements, most often Mo and W."}, "notes": ["The dispersion term of r²SCAN+D4 can change abruptly with an atom's number of neighbours. As we scaled measured crystals' cells, this put steps of up to 12 meV per atom in the energies of some with K. We didn't check this crystal or its elements' references for such a step. One could make its cell and energy wrong."], "structure": {"cell": {"a": 12.737, "c": 7.153}, "sites": [["K", "18e", 0.4394, 0, 0.25], ["B", "18e", 0.1133, 0, 0.25], ["O", "18e", 0.2165, 0, 0.25], ["O", "18e", 0.8916, 0, 0.25]], "relaxed_in": "r²SCAN+D4", "starting_structure": "a measured one from the Crystallography Open Database", "before_relaxation": {"space_group": "R-3c", "cell": {"a": 12.76, "c": 7.34}, "sites": [["K", "18e", 0.4387, 0, 0.25], ["B", "18e", 0.1111, 0, 0.25], ["O", "18e", 0.2157, 0, 0.25], ["O", "18e", 0.8916, 0, 0.25]]}}, "values": {"volume_Å3_per_atom": 13.96, "density_g_per_cm3": 2.44, "formation_energy_eV_per_atom": -2.482, "band_gap_eV": 4.87, "least_direct_gap_eV": 4.87, "magnetic_order": "none"}, "measured": ["Measured at an unlisted temperature: a = 12.760 Å and c = 7.340 Å (Schneider and Carpenter, Acta Crystallographica B 26, 1189, 1970; COD 2106433). The relaxed volume is 2.9% smaller. In the measured cell, the relaxed fractional coordinates put every atom within 0.03 Å of its measured place."], "notes_on_the_results": {"notes": ["Relaxed KBO₂: space group R-3c, 24 atoms in the primitive cell, 13.96 Å³ per atom, 2.44 g/cm³", "Neighbours: K has 7 O (2 at 2.75, 4 at 2.78 and 1 at 2.84 Å). B has 3 O (1 at 1.31 and 2 at 1.41 Å). O1 has 1 B at 1.31 Å and 5 K (4 at 2.78 and 1 at 2.84 Å). O2 has 2 B at 1.41 Å (124° apart) and 2 K at 2.75 Å. The shortest K–B distance is 3.09 Å and K–K 3.34 Å.", "Formation energy: −2.482 eV per atom, from bcc K (space group Im-3m), α-rhombohedral B (space group R-3m) and O₂ molecules.", "Magnetism: no moments survive from a start with parallel spins.", "Band gap (r²SCAN+D4): 4.87 eV, direct, at Γ."]}, "run_times": {"this_calculation": ["r²SCAN+D4 single point, 2 runs (24 atoms): 14 s (28 k-points, spin-polarised) and 17 s (108 k-points) on 4 vCPUs (AMD EPYC).", "r²SCAN+D4 relaxation (24 atoms, 28 k-points, 6 steps): 16 s on 4 vCPUs (AMD EPYC).", "r²SCAN+D4 single point with band energies (24 atoms, 28 k-points, bands at 44 k-points): 8 s on 16 vCPUs (Intel Xeon).", "r²SCAN+D4 single point with band energies (24 atoms, 28 k-points, bands at 3 k-points): 9 s on 4 vCPUs (AMD EPYC).", "Together these used 5.9 vCPU-minutes."]}}